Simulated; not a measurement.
{"formula": "CaCr2O4", "space_group": "Fd-3m", "property": "orbital make-up of the electronic states", "method": {"name": "r²SCAN+U (U = 1 eV on Cr), with Löwdin's projections of the states", "program": "our DFT code", "known_error": "In our tests on eleven compounds of Cr to Ni, VASP's U, which acts on other orbitals than our DFT code's, gave the d states 1 to 9 points more of the valence edge, in one made the lowest empty state another band's, and moved the d states' centre up by up to 0.4 eV and the anion's p down by up to 0.6 in the five where those were compared, while another choice of orbitals often changes a share by 10 to 60% of itself."}, "notes": ["Our DFT code projects the states on free atoms' orbitals, made orthogonal by Löwdin's method, and our own script averages over energy, so counts and shares are approximate.", "A shell's centre is the mean energy of the middle 80% of its filled states, over all its element's atoms, and its marks are the means around their 10% and 90% points. Its count includes its share of the bonds, so a formally empty shell has one too.", "What a shell has below the lowest energy that is counted, as in the 2s bands of N, O and F, is left out, so its count can be short.", "Energies are from the valence-band top, and states are counted down to −12 eV. A shell may have gaps between its marks, so its centre is a mean and needn't be a level. Weight in a distant band can pull a mark far out, and the centre too.", "The U lowers the filled states of the shell that it acts on and raises the empty ones, so these figures depend on its size.", "The shares of the highest filled and the lowest empty state are means over any states that are degenerate with them. Those within 0.3 eV can differ, since a flatter band nearby can outweigh that state.", "The rest of the states lies in shells that aren't named, such as most elements' outer s, or in no orbital, as between the atoms. Most metals' empty p shells aren't projected on, so their neighbours' counts and shares take in part of that weight.", "The empty d shell of Ca is projected on for the shares, and not for the counts.", "The d shell of Ca is wide enough to take in part of the neighbours' states, so its weight in the filled states can be too high.", "The remaining notes are on the crystal's structure and ground state.", "In our tests on oxides, the gap in r²SCAN with a U missed measured ones by 0.5 eV on average, and was about as often too wide as too narrow.", "r²SCAN+U can choose the wrong magnetic order, or give one to a crystal that really has none."], "values": {"filled_shells": {"Cr 3d": {"electrons_per_atom": 4.1, "centre_eV": -2.24, "lower_mark_eV": -5.1, "upper_mark_eV": -0.4}, "O 2p": {"electrons_per_atom": 5.1, "centre_eV": -3.39, "lower_mark_eV": -5.1, "upper_mark_eV": -1.4}}, "shares_within_0.3_eV_of_the_valence_band_top_percent": {"Cr 3d": 58, "O 2p": 35, "Ca 3d": 1, "the rest": 6}, "shares_within_0.3_eV_of_the_conduction_band_bottom_percent": {"Cr 3d": 69, "O 2p": 11, "Ca 3d": 5, "the rest": 15}, "shares_of_the_highest_filled_state_percent": {"Cr 3d": 57, "O 2p": 37, "the rest": 6}, "shares_of_the_lowest_empty_state_percent": {"Cr 3d": 66, "O 2p": 9, "Ca 3d": 5, "the rest": 20}, "other_spins_edge_below_the_valence_band_top_eV": 1.56, "other_spins_edge_above_the_conduction_band_bottom_eV": 0.07, "top_and_bottom_have_opposite_spins": false}, "structure": {"origin_choice": 2, "cell": {"a": 8.694}, "sites": [["Ca", "8a", 0.125, 0.125, 0.125], ["Cr", "16d", 0.5, 0.5, 0.5], ["O", "32e", 0.2692, 0.2692, 0.2692]], "relaxed_in": "r²SCAN+U (U = 1 eV on Cr)", "starting_structure": "a calculated one from the Open Quantum Materials Database"}, "ground_state": {"method": "r²SCAN+U", "program": "our DFT code", "energy_above_hull_meV_per_atom": 67, "magnetic_order": "ferromagnetic"}, "notes_on_the_results": {"notes": ["The remaining notes are on the crystal's structure and ground state.", "The crystal lies 67 meV per atom above another structure of this formula, a measured one (COD 2002210) in space group Pnma."]}, "run_times": {"this_property": ["Our DFT code, r²SCAN+U single point with density of states, 2 runs (14 atoms, 5×5×5 k-mesh, 11×11×11 k-mesh for the density of states, spin-polarised): 13 to 15 s each on 16 vCPUs (Intel Xeon).", "Of these, the runs added for the analysis of the shells (methods run: r²SCAN+U) used 4.0 vCPU-minutes.", "Of these, the runs added for the analysis of the band edges (methods run: r²SCAN+U) used 3.5 vCPU-minutes.", "A calculation may also rest on runs that weren't added for it."]}}